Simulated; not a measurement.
{"formula": "SrSiO3", "space_group": "C2/c", "property": "core-level shift in X-ray photoemission", "of": {"line": "Si 2p", "reference": "silicon, in space group 227"}, "method": {"name": "r²SCAN without spin–orbit coupling, with a core electron taken out of one atom in a supercell of 90 atoms, and the valence electrons relaxed (ΔSCF). Our own script subtracts the reference crystal's result", "program": "VASP 6.6.1, with our DFT code and pydefect 0.10.1 for a charged supercell's images", "known_error": "In our tests on 16 lines of oxides with a gap, 11 shifts were 0.4 to 1.5 eV above the measured ones, by 1.1 on average, and the others, which were Ti's and those of the narrow-gap Bi₂O₂Se, were up to 0.8 below them."}, "notes": ["The hole leaves the supercell charged. The screening part includes a correction of +0.71 eV for its periodic images, with the electrons' permittivity of 2.6 to 2.7 that our DFT code gives in r²SCAN.", "Where Si is bonded to oxygen or fluorine, as here, its line is less sure than usual. In our tests on oxides, a second code's shifts differed from VASP's by 0.3 to 0.5 eV.", "Counted from the valence band's top, as the known error's measurements of such crystals are too, a shift tells as much of that top as of the atom's charge. Counted from the Fermi level, as most spectra are, the line would lie higher by up to that top's real distance from the conduction band. The top is r²SCAN's, whose error differs between kinds of state, so a small shift between two crystals with unlike tops may be the functional's.", "The reference is counted from its valence band's top, so the shift is higher than it would be from its Fermi level, by up to its gap. The reference's hole is corrected for its periodic images, and that is subtracted with it.", "The sites of Si are numbered as the structure lists them, and a value without a site is the mean over its atoms.", "A positive shift is a higher binding energy than the reference's. The initial-state part is from the level's depth in the ground state, and the screening part is positive where the hole is screened less well than in the reference. Satellites, vibrations and surfaces are left out.", "The level's depth is from the crystal's own cell, and the screening part from two runs of the supercell with the same settings, with the hole and without. There the hole's atom is a species of its own, and the others may have softer PAW files.", "The reference was calculated at its measured structure.", "The remaining notes are on the crystal's structure and ground state.", "The gap in r²SCAN is typically 20 to 30% too narrow, by our tests."], "structure": {"cell": {"a": 12.347, "b": 7.153, "c": 10.89, "beta": 111.61}, "sites": [["Sr", "4c", 0.25, 0.25, 0], ["Sr", "8f", 0.0868, 0.2404, 0.4991], ["Si", "4e", 0, 0.8315, 0.25], ["Si", "8f", 0.1239, 0.4579, 0.2462], ["O", "4e", 0, 0.3686, 0.25], ["O", "8f", 0.0472, 0.0655, 0.8893], ["O", "8f", 0.1067, 0.3105, 0.7482], ["O", "8f", 0.127, 0.4079, 0.1049], ["O", "8f", 0.2224, 0.4058, 0.3846]], "relaxed_in": "r²SCAN", "starting_structure": "a measured one from the Crystallography Open Database"}, "values": {"binding_energy_from_the_valence_band_top_eV": 99.38, "binding_energy_shift_eV": 0.59, "initial_state_part_eV": -1.82, "screening_part_eV": 2.41, "binding_energy_from_the_valence_band_top_by_site_eV": {"Si1": 99.37, "Si2": 99.38}, "binding_energy_shift_by_site_eV": {"Si1": 0.58, "Si2": 0.59}, "initial_state_part_by_site_eV": {"Si1": -1.83, "Si2": -1.82}, "screening_part_by_site_eV": {"Si1": 2.41, "Si2": 2.41}, "counted_from": "the valence band's top", "reference_counted_from": "the valence band's top"}, "ground_state": {"method": "r²SCAN", "program": "our DFT code", "energy_above_hull_meV_per_atom": 0, "magnetic_order": "none"}, "run_times": {"this_property": ["Our DFT code, r²SCAN DFPT permittivity and Born charges with their ground state (30 atoms, 24 k-points): 36 s on one H100 GPU.", "Our DFT code, r²SCAN DFPT permittivity and Born charges with their ground state (2 atoms, 9×9×9 k-mesh, 10×10×10 k-mesh for the field's response in a reduced basis): 9 s on 4 vCPUs (Intel Xeon).", "pydefect, image-charge correction, 2 runs: 2 s each on 4 vCPUs (AMD EPYC).", "Its runs, timed or not, include those on its reference."]}}